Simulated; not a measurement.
{"series": "P adatoms on metals' fcc (100) faces", "what_changes": "the substrate's metal", "about": "These values are gathered from the members' own records, and the series may have further members that aren't given here. A pair of members is compared in the methods that have both. The methods disagree on it if two put it in opposite orders, each by more than any stated margin, and it's otherwise too close to tell if one is within that margin. Signs are counted likewise. A percentage is null where the mean size is within the margin. Agreement between methods doesn't show that they're right.", "quantities": [{"quantity": "barrier for hopping, in the easiest direction, in eV", "methods_and_checks": ["Plane-wave PAW in the DFT code. Sites and paths were searched on a learned potential that was corrected to each member's first method, and were converged in every semilocal one, while any hybrid's values are single points. A barrier for hopping is the highest saddle on the lowest route that was found from the adatom's lowest site to a copy of it, less that site's energy. On flat faces, mostly of metals, r²SCAN+rVV10's barriers have a median error of 26% against 87 measurements, which misses our mark of 20%."], "members": [{"member": "Al(100)", "r²SCAN+rVV10": 0.988, "PBEsol": 0.922, "RPBE": 0.844}, {"member": "fcc Co(100)", "note": "Its own record lists a doubt.", "RPBE": 1.003, "r²SCAN+rVV10": 1.047}, {"member": "Ni(100)", "RPBE": 1.245, "r²SCAN+rVV10": 1.304}, {"member": "Cu(100)", "r²SCAN+rVV10": 1.167, "PBEsol": 1.178, "RPBE": 1.069}, {"member": "Rh(100)", "note": "Its own record lists a doubt.", "r²SCAN+rVV10": 1.421, "PBEsol": 1.466, "RPBE": 1.297}, {"member": "Pd(100)", "note": "Its own record lists a doubt.", "r²SCAN+rVV10": 1.034, "RPBE": 0.85}, {"member": "Ag(100)", "r²SCAN+rVV10": 1.044, "PBEsol": 1.09, "RPBE": 0.966}, {"member": "Ir(100)", "r²SCAN+rVV10": 1.272, "PBEsol": 1.308, "RPBE": 1.144}, {"member": "Pt(100)", "r²SCAN+rVV10": 1.375, "PBEsol": 1.418, "RPBE": 1.258}, {"member": "Au(100)", "r²SCAN+rVV10": 0.957, "PBEsol": 1.043, "RPBE": 0.877}], "agreement": {"margin": 0.02, "RPBE against r²SCAN+rVV10": {"on_each_member's_sign": {"agree": 10, "disagree": 0}, "on_each_pair's_order": {"agree": 38, "disagree": 2, "too_close_to_tell": 5}, "mean_difference": -0.106, "mean_absolute_difference_as_percent_of_the_mean_size": 9.1, "mean_absolute_difference_in_changes_between_members_as_percent_of_their_mean_size": 25.0}, "PBEsol against r²SCAN+rVV10": {"on_each_member's_sign": {"agree": 7, "disagree": 0}, "on_each_pair's_order": {"agree": 20, "disagree": 1}, "mean_difference": 0.0287, "mean_absolute_difference_as_percent_of_the_mean_size": 4.0, "mean_absolute_difference_in_changes_between_members_as_percent_of_their_mean_size": 22.3}}}, {"quantity": "adsorption energy, in eV", "methods_and_checks": ["Plane-wave PAW in the DFT code. Sites and paths were searched on a learned potential that was corrected to each member's first method, and were converged in every semilocal one, while any hybrid's values are single points. An adsorption energy is from the clean slab and the free atom, and is negative where the atom binds. Against 26 measured adsorption energies of metal atoms, nearly all on metals, r²SCAN+rVV10's median error is 26% (0.53 eV; always guessing the measured median gives 15%), and it binds too strongly in 21. That misses our mark of 10%."], "members": [{"member": "Al(100)", "r²SCAN+rVV10": -4.615, "PBEsol": -4.915, "RPBE": -4.202}, {"member": "fcc Co(100)", "note": "Its own record lists a doubt.", "RPBE": -4.915, "r²SCAN+rVV10": -5.285}, {"member": "Ni(100)", "RPBE": -5.282, "r²SCAN+rVV10": -5.933}, {"member": "Cu(100)", "r²SCAN+rVV10": -4.741, "PBEsol": -5.029, "RPBE": -4.046}, {"member": "Rh(100)", "note": "Its own record lists a doubt.", "r²SCAN+rVV10": -6.619, "PBEsol": -6.913, "RPBE": -5.835}, {"member": "Pd(100)", "note": "Its own record lists a doubt.", "PBEsol": -6.965, "r²SCAN+rVV10": -6.451, "RPBE": -5.811}, {"member": "Ag(100)", "r²SCAN+rVV10": -3.615, "PBEsol": -4.03, "RPBE": -3.069}, {"member": "Ir(100)", "r²SCAN+rVV10": -6.724, "PBEsol": -6.986, "RPBE": -5.922}, {"member": "Pt(100)", "r²SCAN+rVV10": -6.803, "PBEsol": -7.088, "RPBE": -5.988}, {"member": "Au(100)", "r²SCAN+rVV10": -4.093, "PBEsol": -4.594, "RPBE": -3.517}], "agreement": {"margin": 0.02, "all methods": {"on_each_member's_sign": {"agree": 10, "disagree": 0}, "on_each_pair's_order": {"agree": 43, "disagree": 2}}, "RPBE against r²SCAN+rVV10": {"on_each_member's_sign": {"agree": 10, "disagree": 0}, "on_each_pair's_order": {"agree": 44, "disagree": 1}, "mean_difference": 0.629, "mean_absolute_difference_as_percent_of_the_mean_size": 11.5, "mean_absolute_difference_in_changes_between_members_as_percent_of_their_mean_size": 13.2}, "PBEsol against r²SCAN+rVV10": {"on_each_member's_sign": {"agree": 8, "disagree": 0}, "on_each_pair's_order": {"agree": 27, "disagree": 1}, "mean_difference": -0.357, "mean_absolute_difference_as_percent_of_the_mean_size": 6.5, "mean_absolute_difference_in_changes_between_members_as_percent_of_their_mean_size": 7.5}}}]}